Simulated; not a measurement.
{"material": "amorphous W₇₄B₂₆", "nominal_atomic_percent": {"B": 26.0, "W": 74.0}, "how_its_cells_were_made": "The learned potential PET-MAD-S 1.6 cooled 6 melts of about 100 atoms (starting temperature 4500 K) at 120 K/ps, with its pressure corrected to DFT's, to 45% of their starting temperature, and then to 300 K in a few ps. VASP, in r²SCAN at one k-point, without spin, then relaxed each glass's atoms and volume at 0 K. So fast a quench leaves more disorder than a real glass has, and the composition may really crystallise or unmix.", "cell": "Number 2 of 6. One cell's values scatter about the glass's.", "atoms_in_the_cell": {"B": 26, "W": 74}, "structure": {"method": "A learned potential's quench, relaxed in r²SCAN by VASP.", "cubic_cell_side_angstrom": 11.093, "positions_angstrom": {"B": [[0.57, 1.18, 10.28], [6.02, 7.11, 1.62], [10.93, 8.55, 8.08], [8.83, 6.77, 9.98], [1.17, 5.27, 5.33], [6.13, 0.03, 8.28], [4.13, 8.46, 6.8], [9.88, 6.32, 3.14], [8.5, 2.64, 10.17], [8.71, 0.64, 4.94], [8.81, 1.75, 1.83], [1.6, 9.2, 2.05], [0.69, 10.57, 2.47], [8.31, 3.45, 4.93], [5.62, 11.0, 3.88], [7.06, 2.72, 5.95], [5.75, 9.59, 11.08], [5.44, 2.73, 9.47], [11.03, 9.31, 6.5], [4.47, 10.99, 5.25], [9.1, 9.79, 0.75], [0.83, 0.82, 3.68], [8.15, 9.21, 2.27], [0.66, 5.27, 0.72], [3.12, 2.68, 6.41], [1.26, 3.88, 8.91]], "W": [[10.32, 8.41, 2.16], [2.17, 9.66, 7.04], [1.27, 7.41, 0.68], [6.89, 7.29, 8.86], [9.94, 8.61, 10.06], [2.92, 7.11, 5.45], [3.21, 10.72, 3.17], [0.65, 7.1, 6.62], [10.33, 2.69, 9.1], [9.61, 10.89, 3.03], [10.94, 5.62, 9.7], [4.24, 3.42, 0.24], [6.69, 0.54, 6.11], [7.25, 2.1, 8.46], [4.97, 1.13, 1.92], [5.19, 6.16, 6.52], [6.19, 9.19, 7.12], [7.73, 4.66, 7.08], [3.41, 9.67, 0.53], [6.69, 5.34, 0.67], [9.63, 6.16, 0.92], [2.6, 2.48, 2.74], [5.6, 9.16, 2.22], [10.81, 0.27, 5.69], [10.94, 4.51, 7.26], [7.58, 8.12, 0.39], [9.91, 2.38, 3.8], [6.99, 2.6, 0.54], [7.45, 7.24, 5.74], [5.18, 3.43, 7.01], [2.38, 11.05, 9.3], [3.57, 7.09, 8.34], [1.32, 3.33, 0.03], [9.38, 0.76, 10.83], [8.29, 4.29, 2.68], [1.2, 1.77, 7.57], [2.64, 1.11, 0.46], [9.36, 6.82, 7.72], [2.82, 5.24, 1.8], [8.27, 4.72, 9.63], [4.57, 7.28, 11.06], [2.59, 5.42, 10.08], [2.57, 4.78, 7.25], [2.37, 0.75, 5.35], [1.64, 8.39, 9.45], [0.55, 10.23, 0.27], [9.32, 2.26, 6.58], [4.76, 2.03, 4.67], [6.52, 4.65, 4.69], [5.29, 3.8, 2.52], [0.98, 3.04, 5.19], [4.87, 8.89, 4.8], [7.61, 10.18, 9.64], [0.42, 4.39, 2.82], [4.55, 9.41, 9.13], [3.36, 4.45, 4.66], [5.38, 4.94, 9.22], [0.94, 6.79, 3.62], [7.77, 7.07, 3.04], [1.06, 9.39, 4.37], [9.7, 5.25, 5.07], [7.23, 1.75, 3.53], [0.16, 1.55, 1.64], [4.18, 0.76, 7.38], [8.84, 9.39, 7.23], [7.56, 9.82, 4.34], [9.77, 3.57, 0.63], [5.08, 6.38, 3.5], [5.13, 0.68, 10.27], [3.21, 7.9, 2.72], [7.27, 11.02, 1.26], [3.26, 2.69, 8.99], [10.79, 10.79, 8.55], [9.82, 8.12, 4.92]]}}, "density": {"method": "The volume that VASP's r²SCAN gave after the learned potential's quench.", "known_error": "Against 31 measured amorphous metals it was 3% high on average, and its root-mean-square error in a change was 9%.", "g_per_cm3": 16.9}, "resistivity": {"method": "Calculated by the Kubo–Greenwood formula, in r²SCAN without spin, by our plane-wave PAW DFT code, at 500 eV on a shifted 3×3×3 mesh. The formula's delta function is broadened to a half-width of 0.1 eV at 1/e of its height. The conductivity is averaged over the axes. The structure is VASP's relaxed one, with no thermal motion, so the temperature enters only by the Fermi function. Spin–orbit coupling, localisation beyond the cell, and a real sample's impurities, voids and surfaces are left out.", "known_error": "It narrowly missed our bar on 93 measured amorphous metals with under 40% of Mn, Fe and Co. It was about 10% low on average, and the root-mean-square error of the logarithm was 26% (32% among films), against 53% for one constant. By a split made afterwards, the 71 that are based on transition metals give 21% against 28%, with 83% of clearly different pairs in the right order, where our bar is 85%. All ten that measure over 300 µΩ cm came out at 0.4 to 0.7 of that. Only one of the 93 held nitrogen, and none was a boride or phosphide of an early transition metal.", "cautions": ["Some of these results are doubtful; see the notes after them."], "at_300_k_microohm_cm": 164.0, "at_other_broadenings_microohm_cm": {"0.05 eV": 177.0, "0.2 eV": 157.0, "0.4 eV": 151.0}, "notes_on_the_results": {"cautions": ["In this cell, the program found no broadening at which the conductivity is level at 300 K.", "Among the checked alloys that were calculated at 100 to 200 µΩ cm, one constant did as well as this method (22%), so a small difference from another such alloy may not be real."]}}, "density_of_states": {"method": "Our sums over the same levels, in r²SCAN without spin, by our plane-wave PAW DFT code, each broadened by exp(−x²/s²) with s = 0.15 eV, and counting both spins.", "known_error": "It wasn't checked against measurements. A measured Sommerfeld coefficient is larger than the bare one, by the electrons' coupling to vibrations and spins.", "at_the_fermi_level_per_ev_and_atom": 0.48}, "run_times": ["r²SCAN ground state and Kubo–Greenwood sums in our DFT code (100 atoms): 186 s on 16 vCPUs (AMD EPYC)."]}